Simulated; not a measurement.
{"formula": "Nb3Ge", "space_group": "Pm-3n", "property": "the elastic constants, and the bulk, shear and Young's moduli, in a hybrid", "method": {"name": "small strains in a hybrid, starting from the crystal as relaxed in PBE0", "program": "dft", "run_in": "PBE0", "as_run": ["The DFT code strained the relaxed crystal in PBE0. Its stresses are corrected for a coarse k-mesh by runs of r²SCAN. r²SCAN has next to no gap there, so that correction is rough. With unscreened exchange a metal's shear constants may be further off."], "in_general": "The crystal is strained slightly along each independent direction, in the hybrid that relaxed it and its own magnetic order. Each cell's atoms are relaxed on a coarse k-mesh, and r²SCAN's change of stress on a fine one corrects for that, except in a magnetic or correlated insulator, or where a strain nearly closes r²SCAN's gap. The moduli are Hill's means at 0 K. The DFT code relaxes the crystal and each strained cell's atoms, and gives the stresses. Our own scripts combine them and fit the constants.", "caveats": ["Those differ slightly, which adds to the error of any difference between the runs, and can by itself fail a check."]}, "caution": "Some of these results are doubtful; see the notes after them.", "structure": {"cell": {"a": 5.126}, "sites": [["Nb", "6c", 0.25, 0, 0.5], ["Ge", "2a", 0, 0, 0]], "relaxed_in": "PBE0", "starting_structure": "a calculated one from the Materials Project"}, "values": {"bulk_modulus_in_GPa": 201, "shear_modulus_in_GPa": 33, "Young's_modulus_in_GPa": 93}, "notes_on_the_results": {"notes": ["The DFT code strained the relaxed crystal in PBE0. Its stresses are corrected for a coarse k-mesh by runs of r²SCAN. r²SCAN has next to no gap there, so that correction is rough. With unscreened exchange a metal's shear constants may be further off.", "Elastic constants in GPa (atoms relaxed under strains of about 2%): C₁₁ = 219, C₁₂ = 191, C₄₄ = 56.9.", "A polycrystal, by Hill's mean: bulk modulus 201 GPa, shear modulus 32.6 GPa, Young's modulus 92.8 GPa, Poisson's ratio 0.42. The crystal is so anisotropic that the mean is only a rough guide, since Reuss's and Voigt's bounds put the shear modulus between 25.5 and 39.7 GPa.", "With 128 k-points on the coarse mesh in place of 125, the bulk and shear moduli are 202 and 29.9 GPa, and single strains' stiffnesses move by up to 24%.", "Held at the hybrid's lattice and not its own, and with its atoms relaxed, r²SCAN gives a bulk modulus of 193 GPa and a shear modulus of 62.0 GPa."], "on_the_method": {"caveats": ["With 128 k-points on the coarse mesh in place of 125, the bulk and shear moduli are 202 and 29.9 GPa, and single strains' stiffnesses move by up to 24%."]}}, "run_times": {"this_calculation": ["r²SCAN relaxation in a fixed cell for the elastic constants, 3 runs (8 atoms, 13×13×13 k-mesh): from 11 s (1 step) to 62 s (7 steps) on 16 vCPUs, summing to 2.0 min.", "PBE0 relaxation in a fixed cell for the elastic constants, 2 runs (8 atoms, 5×5×5 k-mesh): 2.2 min (5 steps) and 2.6 min (7 steps) on 16 vCPUs (AMD EPYC).", "r²SCAN single point for the elastic constants, 4 runs (8 atoms): from 7 s (5×5×5 k-mesh) to 8 s (128 k-points) on 4 vCPUs (Intel Xeon), summing to 30 s.", "r²SCAN single point for the elastic constants, 2 runs (8 atoms, 13×13×13 k-mesh): 10 s each on 16 vCPUs (AMD EPYC).", "PBE0 single point for the elastic constants, 2 runs (8 atoms, 128 k-points): 36 s to 1.8 min each on 16 vCPUs.", "Together these used 2.6 vCPU-hours."]}}